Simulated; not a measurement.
{"formula": "BiSn2Te4", "space_group": "Fdd2", "property": "electric field gradients and quadrupole couplings", "method": {"name": "r²SCAN+rVV10", "program": "dft", "known_error": "In our tests on 74 crystals, 83 quadrupole couplings of various elements lay typically 10% from the measured ones, and within 25% four times in five, though small ones can be far off."}, "notes": ["The gradients are for atoms at rest. Vzz is the tensor's principal value of largest size. A coupling is the size of eQVzz/h, for the isotope's tabulated quadrupole moment Q (Stone, IAEA, INDC(NDS)-0833, 2021, and for Bi arXiv:2503.19488). A site's number counts its element's sites in the structure's order. The gradients are calculated with harder PAW data than usual, which can change the gradients at elements other than Bi by about a tenth.", "Spin–orbit coupling is left out, which can move the gradients at and beside Bi, Sn and Te. In our tests it moved some heavy elements' by next to nothing, and Bi's in Bi₂Se₃ by over half."], "caution": "Some of these results are doubtful; see the notes after them.", "values": {"sites": {"Bi": {"Vzz_1e21_V_per_m2": -5.27, "asymmetry": 0.04, "Vzz_axis": "at 37° to its shortest bond (to Te)", "isotope": "209Bi", "quadrupole_coupling_size_MHz": 53.8, "highest_NQR_line_MHz": 8.97}, "Sn": {"Vzz_1e21_V_per_m2": 1.69, "asymmetry": 0.73}, "Te1": {"Vzz_1e21_V_per_m2": -32.7, "asymmetry": 0.3}, "Te2": {"Vzz_1e21_V_per_m2": -12.2, "asymmetry": 0.8}}}, "structure": {"cell": {"a": 14.827, "b": 15.116, "c": 8.596}, "sites": [["Bi", "8a", 0, 0, 0], ["Sn", "16b", 0.012, 0.2478, 0.7816], ["Te", "16b", 0.1158, 0.3407, 0.0395], ["Te", "16b", 0.1229, 0.0854, 0.2805]], "relaxed_in": "r²SCAN+rVV10", "starting_structure": "a calculated one from the Alexandria database"}, "ground_state": {"method": "r²SCAN+rVV10", "program": "dft", "energy_above_hull_meV_per_atom": 76, "magnetic_order": "none"}, "notes_on_the_results": {"notes": ["Among the atoms of Bi, Vzz lies along 2 different directions.", "By Löwdin's projections, Bi's p orbital along the axis of Vzz holds 0.86 electrons, and the two across it 0.86 each on average. These counts move charge from anions to cations, so they compare only between sites with like neighbours, and to about 0.03 electron. In our tests an imbalance of under 0.2 electron followed the gradient poorly.", "At Sn, Te1 and Te2, a coarser mesh of k-points may change the gradient by up to a quarter, or by 0.04 × 10²¹ V/m² where it is small."]}, "run_times": {"this_property": ["r²SCAN+rVV10 single point with electric field gradients, 2 runs (14 atoms, 800 eV cutoff): 78 s (6×6×6 k-mesh) and 2.8 min (432 k-points) on 16 vCPUs (AMD EPYC).", "r²SCAN+rVV10 single point (14 atoms, 6×6×6 k-mesh): 47 s on 16 vCPUs (AMD EPYC).", "Together these used 77 vCPU-minutes."]}}